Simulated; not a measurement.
{"formula": "Ca4Al2Si2O11", "space_group": "C2", "property": "point defect", "of": {"defect": "Ho on Ca's site", "site": ["Ca", "4c", 0.2382, 0.5061, 0.2215]}, "method": {"name": "r²SCAN supercell at one k-point, searched from several starting structures in PBEsol, corrected for its size, and set against HSE06's band edges, with the 4f electrons of Ho held in the core, as many as Ho³⁺ has", "program": "VASP 6.6.1, with our DFT code for the band edges and the permittivity, and pydefect 0.10.1 for the correction", "known_error": "This sort of defect wasn't checked systematically, but donors' levels deeper than 0.1 eV were 0.4 eV from measured ones on average, and anion vacancies' 0.6 eV; any level at which the 4f shell of Ho gains or loses an electron is missing, and so is any charge that needs one; formation energies were 0.5 eV off for Schottky and Frenkel pairs, nearly all in halides, and a like calculation of neutral oxygen vacancies was 0.8 eV off."}, "notes": ["The remaining notes are on the crystal's structure and ground state.", "The gap in r²SCAN is typically 20 to 30% too narrow, by our tests."], "caution": "Some of these results are doubtful; see the notes after them.", "values": {"stable_charges": null, "transition_levels": null, "formation_energy_with_fermi_level_at_valence_band_top_eV": null, "formation_energy_with_fermi_level_in_mid_gap_eV": null}, "structure": {"cell": {"a": 9.146, "b": 5.206, "c": 9.125, "beta": 109.52}, "sites": [["Ca", "2a", 0, 0, 0], ["Ca", "2b", 0, 0.5685, 0.5], ["Ca", "4c", 0.2382, 0.5061, 0.2215], ["Al", "4c", 0.1277, 0.507, 0.8793], ["Si", "4c", 0.1095, 0.0157, 0.3389], ["O", "2a", 0, 0.5334, 0], ["O", "4c", 0.0163, 0.7931, 0.7535], ["O", "4c", 0.0203, 0.2893, 0.2812], ["O", "4c", 0.1662, 0.9541, 0.5193], ["O", "4c", 0.2249, 0.2251, 0.9906], ["O", "4c", 0.2483, 0.9957, 0.2622]], "relaxed_in": "r²SCAN", "starting_structure": "a calculated one from the Materials Cloud three-dimensional crystals database, as copied in the data set Massive Atomic Diversity"}, "ground_state": {"method": "r²SCAN", "program": "our DFT code", "energy_above_hull_meV_per_atom": 34, "magnetic_order": "none"}, "notes_on_the_results": {"notes": ["Charges from +1 to −3 were calculated, in a supercell of 76 atoms whose images lie 10.4 Å apart. There, at one mean-value k-point, away from Γ, VASP relaxed 22 defect structures with PBEsol, and then, with r²SCAN, the best at each charge that the defect held. A relaxation stops, often at its first step in the second functional, once it is predicted to gain under 4 meV more in the first or 8 meV in the second, and that gain is counted. One that runs out of steps may have up to 50 meV left. The size correction (after Kumagai and Oba) uses a static permittivity of 11.6 to 19.1 by axis. Of three sites it is on the one that is lowest at a charge of +1, by 0.33 and 0.45 eV in PBEsol. Its other charges were started only there, and on another site its levels may differ.", "The band edges are HSE06's, by our DFT code, 6.6 eV apart. Aligned by the mean electrostatic potential, HSE06's valence-band top lies 0.82 eV below r²SCAN's, and its conduction-band bottom 0.19 eV above r²SCAN's, whose gap is 5.56 eV with the supercell's settings. Unless it is said below, a deep level stays put while those edges move, so its depth changes by that edge's shift.", "The defect's levels aren't settled, since at a charge of −3 the whole cell rearranged. Started from the same rearrangement, the perfect supercell gains nothing that matters in PBEsol, so the rearrangement is the defect's own, and reaches too far for this cell.", "The study goes on without counting those runs of the defect, so none of the numbers below is settled. As the Fermi level rises through the gap, the defect's charge goes from +1 to −1, then −2, then −3. (+1/−1) lies 5.45 eV above the valence-band top and 1.12 eV below the conduction-band bottom. It takes more than one electron at once (negative U), and there the charge 0 lies 0.46 eV higher with its electron self-trapped (and its self-interaction taken out). (−1/−2) lies 5.93 eV above the valence-band top and 0.64 eV below the conduction-band bottom. (−2/−3) lies 6.11 eV above the valence-band top and 0.46 eV below the conduction-band bottom. A missing state could only deepen the donor level.", "At a charge of +1, it has 8 O at 2.23 to 2.62 Å, where Ca had 8 O at 2.25 to 2.68 Å. At a charge of −1, it has 9 O at 2.23 to 2.85 Å, where Ca had 9 O at 2.25 to 2.86 Å, and one O atom has moved 1.2 Å off its site. At a charge of −2, with one unpaired electron and 47% of the atoms' spin on two Ca and one Si, it has 8 O at 2.24 to 2.76 Å, where Ca had 8 O at 2.25 to 2.68 Å, and one O atom has moved 1.3 Å off its site. At a charge of −3, it has 7 O at 2.31 to 2.78 Å, where Ca had 9 O at 2.25 to 2.84 Å (of which 2 O are now 2.87 to 2.94 Å away), and lies 0.5 Å off the site, and one O atom has moved 1.7 Å off its site.", "Formation energy, not settled: −0.03 eV with the Fermi level in mid-gap (−3.31 eV at the valence-band top and −0.08 eV at the conduction-band bottom), under the conditions of growth that favour the defect most, with chemical potentials, counted from the elements at 0 K, of −2.87 eV for Ho and −1.82 eV for Ca, in equilibrium with elemental Si, solid Ca₂SiO₄ from the Materials Project, solid Ca₂Al₂SiO₇ from the Materials Project, solid Ho₃Al₅O₁₂ from the Materials Project and solid Ca₃Al₂Si₃O₁₂ from the Materials Project. Where the energy is below zero, the defect would form until it had moved the Fermi level. These energies put the crystal 34 meV per atom above its competing phases of other formulas, so it is taken as level with them, which narrows the chemical potentials' range or fixes them.", "At a charge of 0 the defect can capture a hole from the valence-band top, which frees 5.92 eV. Its luminescence isn't settled, since its levels aren't, so these numbers are only for information. The atoms then move, by 2.8 amu^½ Å in mass-weighted distance, and give 2.26 eV to phonons, so the emission peaks at 3.65 eV. Of that relaxation, 0.45 eV is the correction for the cell's size, mostly for the ions' polarisation beyond it. The motion and its forces are only those within the cell. By the forces that set off that motion, the phonons' mean energy is 67 meV, and so the Huang–Rhys factor is 34. That makes the band 0.92 eV wide at half its height in the cold, and 0.99 eV at 300 K. The two states' parabolas cross 1.5 eV up, which is the classical barrier to capture without light. Any error in HSE06's gap passes into these energies. This capture is at the level (+1/0), 5.92 eV above the valence-band top and 0.65 eV below the conduction-band bottom. That isn't among the levels above, since the state at a charge of 0 misses being stable by 0.46 eV where it comes nearest. In that state the electron traps itself. 29% of its orbital is on one Ho, with 18% on one Ca, 28% in all on two O and 10% on one Si nearby. The Ho's 10 bonds to O, of 2.23 to 2.88 Å, change by between −0.03 and +0.19 Å.", "At a charge of −1 and −3 at least one starting structure didn't settle, or rearranged the whole cell, and is left out. The 4f electrons of Ho are held in the core, so any band edge, level or trapping that they would bring is left out.", "These further numbers aren't settled. Another state at a charge of −3 isn't counted, since the whole cell rearranged. If it is counted, then by r²SCAN's own states, at +1, 0, −1, −2 and −3, without the trapped one, (+1/−3) lies 1.14 eV below the conduction-band bottom.", "This Ho has its usual valence at a charge of +1, so at −1, −2 and −3 the last electrons may be trapped on the host's atoms beside it. Only the nearest neighbours are listed, so longer bonds may be left out."]}, "run_times": {"this_property": ["Our DFT code, r²SCAN single point (19 atoms, 64 k-points): 16 s on 4 vCPUs (AMD EPYC).", "Our DFT code, HSE06 single point with band energies (19 atoms, 24 k-points, bands at 1 k-point): 52 s on 16 vCPUs (AMD EPYC).", "Our DFT code, r²SCAN single point with band energies (19 atoms, 98 k-points, bands at 4 k-points): 20 s on 4 vCPUs (AMD EPYC).", "Our DFT code, r²SCAN DFPT Γ-point phonons, permittivity and Born charges with their ground state (19 atoms, 64 k-points, further k-points of its own for the field's response): 36 s on 16 vCPUs (AMD EPYC).", "pydefect, finite-size charge corrections, 32 runs: 2 to 5 s each on 4 vCPUs, summing to 90 s.", "Its runs, timed or not, include those on the perfect crystal, and any on an element, but not those behind its hull of competing phases."]}}